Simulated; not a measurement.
{"what": "The least recoil energy that knocks Cl off a surface, as in sputtering and in the ion step of plasma atomic layer etching", "surface": "bare Al(111), then modified (added Cl: 4 in the cell, or 4.8 per nm²)", "kick": "It's given to the Cl atom, along the outward normal.", "series": "Other records change the material, its ending, the modifier, its coverage, the kicked atoms or the angle.", "method": "Born–Oppenheimer molecular dynamics in plane-wave PAW DFT, with r²SCAN in VASP, a cutoff of 400 eV and no dipole correction. It has a shifted 2×2 mesh, Gaussian smearing of 0.2 eV, whose free energy it follows, and the PAW files Al and Cl.", "search": "The kicked atoms are given one common velocity, and the rest start still, at 0 K. Velocity Verlet moves them on VASP's forces, with no thermostat and a time step that keeps each move under about 0.1 Å. As bonds stretch, the electrons are solved again from spin-polarised starts, and a lower state is taken. A trial near the threshold then goes back to about where that state became the lower. The energy that it still gains is added to the outward motion of the kicked atoms and their ligands. A trial ends once the leading atom has turned back, or has come clear, with whatever it carries, by 2.5 Å more than the covalent radii's sum and at least 4 Å, or by 0.8 Å less once it's over the whole slab and pulled by under 0.2 eV/Å. One that does neither in 1.6 ps or 700 steps, or that nears the slab's next image, counts as not leaving. One that is clear counts as leaving if it has energy to spare. That is its kinetic energy along the normal, less the binding that remains and the numerical drift of the total energy, of which a hot molecule, or one with atoms that weren't kicked, is charged only its rise's share. The binding comes from the slab and the fragment calculated apart, each neutral and as it stands. Kicks are tried until one that takes it off and one that doesn't lie within 6%. That assumes that a stronger kick never does less, which can fail where the atom runs into others or can take them with it. Where that seemed likely, a weaker kick was tried too.", "limits": "This is one site and one direction, and counts only the first flight. What leaves is taken to be neutral, and the electrons stay in their lowest state that was found. Their total spin is free to change, which a real flight may be too quick for, and would then cost more. There are no vibrations, which would spread the threshold, and no spin–orbit coupling, which would lower it for a heavy open-shell atom. It isn't the ion energy at which sputtering begins, since an ion passes on only part of its energy, and that has to be turned outwards.", "check_against_measurements": "Three thresholds in r²SCAN were checked against electron-beam damage. A threshold's largest part is the energy to free an atom, which was checked by 24 elements' cohesive energies, without zero-point or spin–orbit terms. In r²SCAN those are a mean of 0.36 eV (6%) off, and the differences between elements 0.51 eV (25%), of which 94% have the right sign. The three thresholds meet the marks that were set beforehand, but those differences miss theirs, of 20%, so a comparison between elemental solids is rough. Its bonds to other elements weren't checked.", "slab": "Al₆₀Cl₄, over 83 Å². The slab was cut from the bulk crystal, with 5 atomic layers. The lowest 2 are held at the bulk's places. The modified layer is the lowest, in r²SCAN+rVV10 in our DFT code, of those that learned potentials proposed after 6,603 trial structures. A plasma leaves a layer that is less ordered, and often thicker. Its lattice is r²SCAN+rVV10's, from our DFT code. Its free atoms were relaxed in r²SCAN in VASP, to a largest force of 0.04 eV/Å.", "threshold_in_r²SCAN": {"eV": 6.35, "between_eV": [6.25, 6.594], "found": "where the spare energy vanishes, by interpolation", "the_Cl_leaves_just_above_it_as": "Cl", "ratio_to_the_frozen_removal_energy": 1.25}, "the_kicked_atoms": {"about": "In r²SCAN, before the kick. Bonds are judged by distance, up to 1.25 times the covalent radii's sum, but none is counted between a compound's cations, and only one for an H on a non-metal. Bader's charges scatter by about 0.1 e between like atoms.", "kicked_mass_Da": 35.5, "depth_of_the_Cl_under_the_highest_atom_Å": 0.0, "bonds_to_the_rest_Å": {"Cl–Al": [2.08]}, "Bader_charges_e": {"the_kicked_Cl": -0.79, "mean_of_the_atoms_that_hold_it": {"Al": 2.38}}}, "frozen_removal_energy": {"about": "The energy to take the kicked atoms far away with every atom frozen, theirs and the slab's, as single points on the r²SCAN structure. The slab and the free atoms are each neutral, and each the lowest that a few starting spins led to. The other methods start from r²SCAN's electronic states, and only rVV10 has long-range dispersion. Nothing relaxes, so it's more than a desorption energy.", "eV": {"r²SCAN": 5.06, "r²SCAN+rVV10": 5.11, "PBEsol": 5.18, "RPBE": 4.76}, "the_methods": "agree that it costs energy", "spread_eV": 0.41, "spread_%_of_r²SCAN's": 8.2, "moments_in_r²SCAN_μB": {"free Cl": 1, "the slab that is left": 0.88}, "note": "The slab that is left has 0.8 μB in PBEsol and 0.8 μB in RPBE."}, "trials_in_r²SCAN": [{"kick_eV": 6.25, "outcome": "Cl comes clear, but would fall back", "after_fs": 104, "steps_calculated": 38, "highest_rise_Å": 3.24, "kinetic_energy_along_the_normal_eV": 0.56, "binding_that_remains_eV": 0.76, "spare_eV": -0.19, "gained_by_changes_of_spin_state_eV": 0.01, "drift_of_the_total_energy_%_of_the_kick": -0.3}, {"kick_eV": 6.594, "outcome": "Cl leaves", "after_fs": 91, "steps_calculated": 37, "highest_rise_Å": 3.27, "kinetic_energy_along_the_normal_eV": 1.07, "binding_that_remains_eV": 0.6, "spare_eV": 0.47, "gained_by_changes_of_spin_state_eV": 0.01, "drift_of_the_total_energy_%_of_the_kick": 0.0}, {"kick_eV": 7.39, "outcome": "Cl leaves", "after_fs": 73, "steps_calculated": 36, "highest_rise_Å": 3.2, "kinetic_energy_along_the_normal_eV": 2.11, "binding_that_remains_eV": 0.52, "spare_eV": 1.59, "gained_by_changes_of_spin_state_eV": 0.02, "drift_of_the_total_energy_%_of_the_kick": 0.0}], "the_slowest_flight_that_left": {"about": "In r²SCAN, after the kick of 6.594 eV. The rise, the kinetic energy and the pull are along the normal, for the centre of mass of the kicked atoms with any ligands that hung on them, less any that have broken away. Their moment is that within the PAW spheres, which hold only part of it.", "columns": ["fs", "rise_Å", "kinetic_energy_eV", "the_cell's_potential_energy_eV", "pull_back_eV_per_Å", "moment_μB"], "rows": [[9.07, 0.52, 5.45, 1.11, 3.1, 0.0], [19.7, 1.06, 3.87, 2.49, 2.71, 0.0], [32.45, 1.59, 2.61, 3.59, 2.07, 0.0], [45.23, 2.03, 1.89, 4.25, 1.24, 0.32], [63.21, 2.56, 1.4, 4.74, 0.68, 0.42], [80.18, 3.01, 1.16, 4.95, 0.4, 0.43]], "hardest_pull_eV_per_Å": 3.1, "at_a_rise_of_Å": 0.52, "as_Cl_comes_clear": {"angle_from_the_normal_deg": 3, "kinetic_energy_of_its_sideways_motion_eV": 0.0, "kinetic_energy_of_the_slab_eV": 0.67, "largest_move_of_an_atom_of_the_slab_Å": 0.55}}, "least_energy_of_a_particle_that_could_give_the_kick": {"about": "By the kinematics of one elastic head-on collision, from the r²SCAN threshold. They hold only for one direct hit from behind the atom, as by an electron that has crossed a thin foil, and aren't thresholds for a plasma's ions.", "an_ion_eV": {"He": 17.4, "Ne": 6.87, "Ar": 6.37, "Kr": 7.6, "Xe": 9.48}, "an_electron_keV": 93.9}, "tests_of_the_method": {"The frozen removal energy in r²SCAN on a shifted 4×4 mesh": {"eV": 5.05, "difference_eV": -0.02, "difference_%": -0.4}, "The whole search in PBEsol, on the slab relaxed in it at the same lattice": {"eV": 6.28, "difference_eV": -0.07, "difference_%": -1.1, "between_eV": [6.169, 6.508]}, "The whole search in RPBE, on the slab relaxed in it at the same lattice": {"eV": 4.92, "difference_eV": -1.43, "difference_%": -22.4, "between_eV": [4.792, 5.056]}}, "structure": {"about": "In Å, with atoms counted from 0.", "cell": [[9.77, 0.0, 0.0], [-4.885, 8.461, 0.0], [0.0, 0.0, 29.0]], "symbols": ["Al", "Al", "Al", "Al", "Al", "Al", "Al", "Al", "Al", "Al", "Al", "Al", "Al", "Al", "Al", "Al", "Al", "Al", "Al", "Al", "Al", "Al", "Al", "Al", "Al", "Al", "Al", "Al", "Al", "Al", "Al", "Al", "Al", "Al", "Al", "Al", "Al", "Al", "Al", "Al", "Al", "Al", "Al", "Al", "Al", "Al", "Al", "Al", "Al", "Al", "Al", "Al", "Al", "Al", "Al", "Al", "Al", "Al", "Al", "Cl", "Al", "Cl", "Cl", "Cl"], "positions": [[-1.628, 2.82, 2.0], [-1.628, 5.64, 2.0], [-4.071, 7.051, 2.0], [0.814, 1.41, 2.0], [0.814, 4.23, 2.0], [3.256, 0.0, 2.0], [3.256, 2.82, 2.0], [3.256, 5.64, 2.0], [0.814, 7.051, 2.0], [5.699, 1.41, 2.0], [5.699, 4.23, 2.0], [8.141, 0.0, 2.0], [-0.814, 1.41, 4.303], [-0.814, 4.23, 4.303], [-3.256, 5.64, 4.303], [1.628, 0.0, 4.303], [1.628, 2.82, 4.303], [-0.814, 7.051, 4.303], [4.071, 1.41, 4.303], [4.071, 4.23, 4.303], [1.628, 5.64, 4.303], [6.513, 0.0, 4.303], [6.513, 2.82, 4.303], [4.071, 7.051, 4.303], [-0.019, -0.008, 6.681], [-0.006, 2.813, 6.673], [-2.456, 4.217, 6.669], [-2.45, 7.026, 6.697], [2.426, 1.391, 6.677], [-0.011, 5.62, 6.657], [4.888, -0.019, 6.697], [4.886, 2.793, 6.672], [2.416, 4.217, 6.687], [2.431, 7.041, 6.696], [7.326, 1.396, 6.718], [4.867, 5.614, 6.679], [-4.09, 7.033, 9.06], [0.804, 1.41, 9.035], [-1.621, 2.835, 9.055], [-1.634, 5.596, 9.066], [3.248, -0.025, 9.03], [0.783, 4.235, 9.11], [0.804, 6.999, 9.054], [5.702, 1.405, 9.051], [3.252, 2.818, 9.045], [3.248, 5.624, 9.103], [8.16, -0.018, 9.086], [5.678, 4.215, 9.05], [1.615, 0.044, 11.376], [-0.815, 1.439, 11.37], [-0.835, 7.071, 11.34], [6.507, -0.013, 11.364], [-3.253, 5.659, 11.357], [1.649, 2.824, 11.346], [1.64, 5.641, 11.525], [4.081, 1.416, 11.358], [4.121, 4.229, 11.568], [4.082, 7.075, 11.564], [6.534, 2.806, 11.358], [4.104, 7.361, 14.321], [3.116, 5.593, 15.093], [7.841, -2.886, 17.171], [1.15, 5.514, 14.142], [4.226, 3.907, 14.297]], "held_atoms": [0, 1, 2, 3, 4, 5, 6, 7, 8, 9, 10, 11, 12, 13, 14, 15, 16, 17, 18, 19, 20, 21, 22, 23], "kicked_atoms": [61], "direction_of_the_kick": [0, 0, 1], "moves_of_over_0.2_Å_by_the_end_of_the_trial_at_6.594_eV": {"Cl 59": [-0.08, -0.09, 0.49], "Al 60": [-0.01, -0.01, 0.55], "Cl 61": [0.1, 0.01, 3.27], "Cl 62": [0.12, 0.01, 0.52], "Cl 63": [-0.09, 0.08, 0.46]}}, "run_times": ["r²SCAN relaxation in VASP (64 atoms): 943 s on 32 vCPUs (Intel Xeon).", "single point in VASP (r²SCAN), 8 runs (59 to 64 atoms): 165 to 2,532 s each on 32 vCPUs (AMD EPYC, Intel Xeon).", "single points of a free atom or molecule in VASP, in several spin states (r²SCAN), 2 runs (1 to 5 atoms): 31 to 219 s each on 16 vCPUs (AMD EPYC, Intel Xeon).", "a leg of a r²SCAN trajectory in VASP, 3 runs (64 atoms): 1,868 to 4,358 s each on 32 vCPUs (AMD EPYC, Intel Xeon).", "PBEsol relaxation in VASP (64 atoms): 707 s on 32 vCPUs (Intel Xeon).", "a leg of a PBEsol trajectory in VASP, 2 runs (64 atoms): 1,156 to 1,340 s each on 32 vCPUs (AMD EPYC).", "single point in VASP (PBEsol), 3 runs (59 to 63 atoms): 158 to 544 s each on 32 vCPUs (AMD EPYC, Intel Xeon).", "single points of a free atom or molecule in VASP, in several spin states (PBEsol), 2 runs (1 to 5 atoms): 23 to 194 s each on 16 vCPUs (AMD EPYC, Intel Xeon).", "RPBE relaxation in VASP (64 atoms): 407 s on 32 vCPUs (Intel Xeon).", "a leg of a RPBE trajectory in VASP, 7 runs (64 atoms): 738 to 1,730 s each on 32 vCPUs (AMD EPYC, Intel Xeon).", "single point in VASP (RPBE), 9 runs (59 to 63 atoms): 125 to 228 s each on 32 vCPUs (AMD EPYC, Intel Xeon).", "single points of a free atom or molecule in VASP, in several spin states (RPBE), 5 runs (1 to 5 atoms): 14 to 277 s each on 16 vCPUs (AMD EPYC, Intel Xeon).", "single points in VASP (r²SCAN, r²SCAN+rVV10, PBEsol, RPBE), 2 runs (63 to 64 atoms): 241 to 544 s each on 32 vCPUs (AMD EPYC, Intel Xeon).", "single points of a free atom or molecule in VASP, in several spin states (r²SCAN, r²SCAN+rVV10, PBEsol, RPBE) (1 atoms): 41 s on 16 vCPUs (AMD EPYC).", "r²SCAN single point in VASP, with Bader's charges by critic2 (64 atoms): 200 s on 32 vCPUs (AMD EPYC)."]}